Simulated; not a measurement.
{"formula": "TiNb2Ir", "space_group": "P4_2/mmc", "property": "Bader charges", "method": {"name": "r²SCAN, with Bader's analysis of the density", "program": "our DFT code", "known_error": "In our tests on over 100 crystals, our DFT code's and VASP's mean charges of an element differed by 0.01 e in the median, and by about 0.3 e at most, in perchlorates, where our DFT code's match a calculation with all the electrons."}, "notes": ["A Bader charge is not an oxidation state: in a salt it's usually smaller, and in an alloy it also counts how the atoms share the space.", "Our own script averages the atoms' charges, and gives any maximum of the density on a bond between two like atoms of a non-metal or metalloid to those atoms.", "Electrons between the atoms, as in an electride, count as an atom's unless the density has a maximum there.", "The values leave out spin–orbit coupling."], "caution": "The crystal's structure or ground state is in some doubt; see the notes after the results.", "structure": {"cell": {"a": 5.091, "c": 5.129}, "sites": [["Ti", "2e", 0, 0, 0.25], ["Nb", "4k", 0.2495, 0.5, 0.5], ["Ir", "2c", 0, 0.5, 0]], "relaxed_in": "r²SCAN", "starting_structure": "a calculated one from the Open Quantum Materials Database"}, "values": {"mean_charges_e": {"Ti": 1.13, "Nb": 0.67, "Ir": -2.47}, "mean_basin_volumes_Å3": {"Ti": 11.1, "Nb": 15.2, "Ir": 25.1}}, "ground_state": {"method": "r²SCAN", "program": "our DFT code", "energy_above_hull_meV_per_atom": 0, "magnetic_order": "antiferromagnetic", "kind_of_order_is_decided_in_this_method": false}, "notes_on_the_results": {"notes": ["The remaining notes are on the crystal's structure and ground state.", "The magnetic order is undecided, since the lowest states are too close to rank with confidence. DFT often gives a metal weak moments that the real one lacks, so this one's may not be real."]}, "run_times": {"this_property": ["Our DFT code, r²SCAN single point with Bader charges (16 atoms, 384 k-points, spin-polarised): 32 s on 16 vCPUs (AMD EPYC)."]}}